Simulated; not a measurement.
{"formula": "BaRu4Ge4", "space_group": "I4/m", "property": "plasma frequency and Fermi velocity", "method": {"name": "r²SCAN", "program": "The DFT code and BoltzTraP2 26.3.1", "known_error": "In our tests on 28 metals, its plasma frequencies missed the measured ones by 13% in the median and were mostly too high, most of all in the magnets Fe and FeSn, at 1.7 and 2.6 times the measured."}, "notes": ["BoltzTraP2 interpolated the bands from 527 irreducible k-points. The sums over the Fermi surface are at 300 K, without spin–orbit coupling. The plasma frequency is Drude's, unscreened. All electrons are taken to have one mean free path λ, which isn't calculated. Correlations that make electrons heavier are left out."], "values": {"plasma_frequency_eV": 3.4, "rms_fermi_velocity_1e5_m_per_s": 5.15, "resistivity_times_mean_free_path_1e-16_ohm_m2": 23.3, "lowest_plasma_frequency_eV": 3.34, "highest_plasma_frequency_eV": 3.51, "resistivity_times_mean_free_path_along_best_axis_1e-16_ohm_m2": 21.4, "resistivity_times_mean_free_path_along_worst_axis_1e-16_ohm_m2": 24.4}, "structure": {"cell": {"a": 8.675, "c": 4.398}, "sites": [["Ba", "2a", 0, 0, 0], ["Ru", "8h", 0.1183, 0.4007, 0], ["Ge", "8h", 0.2187, 0.6607, 0]], "relaxed_in": "r²SCAN", "starting_structure": "a calculated one from the Alexandria database"}, "ground_state": {"method": "r²SCAN", "program": "dft", "energy_above_hull_meV_per_atom": 78, "magnetic_order": "none"}, "notes_on_the_results": {"notes": ["The plasma frequency is 3.34 eV in the ab plane and 3.51 along c, with a root mean square of 3.40. On their own k-mesh, these sums have 0.31 states per eV and atom at the Fermi level.", "The resistivity times λ is 24.4 × 10⁻¹⁶ Ω m² in the ab plane and 21.4 along c, with a harmonic mean of 23.3."]}, "run_times": {"this_property": ["r²SCAN single point with band energies, 5 runs (9 atoms, 320 k-points): from 10 s to 26 s (both of those: bands at 320 k-points) on 16 vCPUs, summing to 92 s.", "BoltzTraP2, band interpolation and Boltzmann transport, 3 runs (9 atoms, 5 bands): from 4 s (168 irreducible k-points) to 6 s (96 irreducible k-points) on 4 vCPUs (AMD EPYC), summing to 15 s.", "Together these used 26 vCPU-minutes."]}}